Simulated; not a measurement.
{"material": "amorphous Ge₂₉Sb₂₀Se₅₁", "nominal_atomic_percent": {"Ge": 29.0, "Sb": 20.0, "Se": 51.0}, "how_its_cells_were_made": "A learned potential (a NEP) cooled 6 melts of about 100 atoms (starting temperature 1200 K) at 0.7 K/ps, under 0.3 GPa, and another, PET-MAD, annealed them. VASP, in r²SCAN+rVV10 without spin, then relaxed each glass's atoms and volume at 0 K. The melts were cooled under a load, which was chosen to bring six trial glasses near their measured densities. So fast a quench leaves more disorder than a real glass has, and the composition may really crystallise or unmix.", "cell": "Number 4 of 6. One cell's values scatter about the glass's.", "atoms_in_the_cell": {"Ge": 29, "Sb": 20, "Se": 51}, "structure": {"method": "A learned potential's quench, last relaxed in r²SCAN+rVV10 by our DFT code.", "cubic_cell_side_angstrom": 14.273, "positions_angstrom": {"Ge": [[6.93, 11.66, 6.36], [3.51, 7.55, 5.99], [5.73, 1.32, 1.72], [6.96, 5.68, 12.7], [1.84, 7.34, 7.85], [0.47, 10.38, 1.5], [12.38, 12.25, 9.62], [0.87, 1.69, 9.45], [13.62, 6.23, 12.45], [6.56, 2.9, 6.24], [7.31, 9.34, 13.97], [9.16, 4.49, 12.48], [11.45, 7.32, 4.85], [13.32, 13.42, 2.72], [3.81, 0.37, 11.35], [7.04, 13.74, 4.95], [4.83, 0.21, 3.99], [4.16, 0.32, 7.58], [8.78, 4.07, 8.66], [14.03, 1.59, 5.68], [6.08, 14.1, 13.95], [12.38, 8.11, 11.29], [0.57, 6.88, 0.24], [10.05, 6.13, 14.14], [13.34, 6.09, 3.8], [11.59, 1.55, 9.81], [7.92, 12.13, 1.89], [13.04, 9.49, 7.24], [10.19, 5.08, 2.11]], "Sb": [[11.83, 0.76, 12.34], [2.45, 14.04, 1.35], [4.46, 6.09, 9.33], [6.53, 9.26, 3.43], [11.39, 8.72, 13.85], [8.86, 2.84, 2.76], [8.68, 8.24, 10.19], [13.24, 3.61, 9.27], [1.13, 3.37, 13.02], [2.48, 12.96, 12.93], [10.12, 5.72, 10.34], [1.03, 4.92, 5.32], [9.72, 4.34, 6.1], [4.04, 6.04, 0.8], [6.61, 14.07, 8.81], [4.46, 10.89, 7.06], [0.69, 11.57, 9.87], [9.14, 1.81, 13.02], [13.05, 11.37, 13.83], [2.72, 8.21, 13.59]], "Se": [[8.08, 11.98, 8.4], [11.08, 12.6, 11.63], [5.92, 1.24, 12.01], [8.02, 9.71, 5.45], [4.49, 2.28, 5.34], [9.32, 9.63, 12.41], [6.43, 7.57, 11.24], [5.53, 7.23, 7.21], [0.17, 9.6, 11.55], [13.72, 7.97, 2.08], [12.84, 3.97, 12.99], [6.93, 3.36, 1.14], [11.62, 12.23, 1.61], [3.44, 12.92, 5.84], [8.22, 12.95, 13.95], [1.1, 2.67, 4.02], [1.48, 5.46, 11.56], [11.31, 10.25, 8.72], [3.1, 6.06, 4.17], [2.79, 9.93, 1.26], [3.04, 2.39, 10.28], [1.65, 4.83, 1.09], [8.19, 1.14, 6.31], [9.63, 7.1, 3.35], [2.89, 8.19, 9.77], [2.38, 4.99, 8.08], [3.9, 9.6, 4.83], [12.12, 9.59, 5.05], [7.66, 6.91, 0.44], [3.56, 2.06, 0.86], [12.4, 4.3, 2.62], [4.78, 4.72, 12.95], [5.73, 11.66, 2.72], [8.78, 9.91, 1.72], [0.26, 0.14, 11.1], [4.3, 12.89, 9.7], [12.79, 3.4, 6.7], [0.68, 10.83, 7.31], [4.88, 12.11, 13.44], [13.73, 7.24, 7.77], [0.04, 0.72, 1.23], [7.36, 4.79, 5.07], [6.4, 3.59, 8.57], [1.31, 0.7, 7.31], [9.25, 1.95, 9.63], [8.96, 13.47, 3.5], [0.64, 11.78, 3.44], [11.85, 14.08, 8.19], [12.37, 0.16, 4.66], [10.48, 6.69, 6.95], [10.52, 1.91, 0.92]]}}, "density": {"method": "The volume that VASP's r²SCAN+rVV10 gave after the learned potential's quench.", "known_error": "It was about 4% under the measured density in 32 chalcogenide glasses and films.", "g_per_cm3": 4.89}, "thermal_conductivity": {"method": "Calculated by the harmonic theory of Allen and Feldman, in r²SCAN+rVV10 without spin, by our plane-wave PAW DFT code. That relaxed the cell's atoms again at its volume, to 0.003 eV/Å, and found its force constants by perturbation theory, at 300 eV and Γ. They were interpolated to 4×4×4 wavevectors, with the long-ranged forces of the Born charges. A mode's diffusivity sums its couplings to the others by the heat flux, and we gave that sum's delta function a Gaussian's standard deviation of 0.38 meV, which is four spacings of the lower half of the modes. The modes have Bose–Einstein statistics, and the structure is frozen at every temperature. Anharmonicity, the long free paths of sound waves, any electrons' heat and a film's interfaces are left out.", "known_error": "It usually reads low, and it failed its check on changes. For about 35 chalcogenide glasses and films at room temperature, it gave a median of about 0.75 of the measured value, and 0.6 to 1.15 for eight in ten. Most bulk selenides read about 0.7, as did Ge₂Sb₂Te₅, the best-measured film, while one laboratory's films and two Te-rich glasses mostly read high. It followed the changes among bulk Ge–Ga–Se glasses, but among like tellurides it did worse than assuming none. Other temperatures are unchecked, and many such glasses soften or crystallise below 600 K.", "at_300_k_w_per_m_k": 0.155, "along_x_y_and_z_at_300_k_w_per_m_k": [0.145, 0.157, 0.164], "by_temperature_w_per_m_k": {"100 K": 0.141, "150 K": 0.149, "200 K": 0.152, "250 K": 0.154, "300 K": 0.155, "400 K": 0.156, "500 K": 0.157, "600 K": 0.157}}, "dielectric_response": {"method": "Perturbation theory in r²SCAN+rVV10 by our DFT code, on one shifted k-point, with the ions' part from the harmonic modes at Γ. One soft mode can dominate that part in a cell.", "known_error": "These weren't checked against measurements, and defect levels in a quenched cell's gap can inflate them. In 99 chalcogenide cells the electronic constant was a median 6% above that of a method in VASP, and the static one 9%. In this cell, the program warned that the k-points may be too few for this response.", "electronic_dielectric_constant": 11.7, "static_dielectric_constant": 20.1, "mean_born_charges_e": {"Ge": 1.86, "Sb": 1.94, "Se": -1.82}}, "run_times": ["r²SCAN+rVV10 relaxation, perturbation theory with a field and Allen–Feldman sums in our DFT code (100 atoms): 1,351 s on 16 vCPUs (AMD EPYC)."]}